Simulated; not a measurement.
{"formula": "K3USi2O8", "space_group": "P-3m1", "property": "band gap", "method": {"name": "HSE06, without phonons or spin–orbit coupling", "program": "dft", "known_error": "We have no test on such magnets, and in our tests on four magnetic dioxides of actinides HSE06 missed the measured gap by 0.3 eV on average."}, "notes": ["The least direct gap is taken within one spin.", "Spin–orbit coupling, which is left out, splits a partly filled f shell, and may change this gap markedly.", "The remaining notes are on the crystal's structure and ground state.", "The ground state's moments on uranium are the spins alone, without the orbital moments that spin–orbit coupling brings. The real moments on uranium, and their order, may be quite different, or they may vanish.", "r²SCAN+U can choose the wrong magnetic order, or give one to a crystal that really has none."], "caution": "The crystal's structure or ground state is in some doubt; see the notes after the results.", "structure": {"cell": {"a": 5.652, "c": 8.05}, "sites": [["K", "1a", 0, 0, 0], ["K", "2d", "1/3", "2/3", 0.2384], ["U", "1b", 0, 0, 0.5], ["Si", "2d", "1/3", "2/3", 0.7348], ["O", "2d", "1/3", "2/3", 0.9297], ["O", "6i", 0.1768, 0.8232, 0.6574]], "relaxed_in": "r²SCAN+U (U = 1 eV on uranium)", "starting_structure": "a calculated one from the Alexandria database"}, "values": {"band_gap_eV": 4.0, "gap_type": "indirect", "valence_top_at": "Γ", "conduction_bottom_at": "L", "least_direct_gap_eV": 4.03, "least_direct_gap_at": "L", "band_gap_with_spin_orbit_eV": null, "sizes_of_the_largest_moments_within_atomic_spheres_μB": {"U": 0.88}}, "ground_state": {"method": "r²SCAN+U", "program": "dft", "energy_above_hull_meV_per_atom": 48, "band_gap_eV": 2.79, "band_gap_with_spin_orbit_eV": 2.48, "magnetic_order": "ferromagnetic", "kind_of_order_is_decided_in_this_method": false}, "notes_on_the_results": {"notes": ["Both edges belong to the majority spin.", "HSE06 with spin–orbit coupling isn't set up here for magnets. The change that the coupling makes in r²SCAN+U would leave a gap of 3.69 eV, but what it does to this partly filled shell there needn't hold in HSE06.", "The remaining notes are on the crystal's structure and ground state.", "The magnetic order is undecided, since the lowest states are too close to rank with confidence.", "The gap depends on the order: in r²SCAN+U and on the same k-points, another state, with opposed spins and no net moment, has a gap that is 0.06 eV wider."]}, "run_times": {"this_property": ["HSE06 single point with band energies, 2 runs (14 atoms, 36 k-points, bands at 3 k-points, spin-polarised): 45 s to 1.7 min each on 16 vCPUs.", "PBEsol+U single point, 2 runs (14 atoms, 18 k-points, spin-polarised): 8 to 12 s each on 4 vCPUs (Intel Xeon).", "PBEsol+U search for the lowest filling of the orbitals (14 atoms, 18 k-points, spin-polarised, light settings): 53 s on 4 vCPUs (Intel Xeon).", "Together these used 44 vCPU-minutes."]}}